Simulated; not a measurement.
{"formula": "SrIn", "space_group": "Pmma", "property": "electric field gradients and quadrupole couplings", "method": {"name": "r²SCAN", "program": "dft", "known_error": "In our tests on 74 crystals, 83 quadrupole couplings of various elements lay typically 10% from the measured ones, and within 25% four times in five, though small ones can be far off."}, "notes": ["The gradients are for atoms at rest. Vzz is the tensor's principal value of largest size. A coupling is the size of eQVzz/h, for the isotope's tabulated quadrupole moment Q (Stone, IAEA, INDC(NDS)-0833, 2021).", "Spin–orbit coupling is left out, which can move the gradients at and beside In. In our tests it moved some heavy elements' by next to nothing, and Bi's in Bi₂Se₃ by over half."], "caution": "Some of these results are doubtful; see the notes after them.", "structure": {"cell": {"a": 5.525, "b": 4.097, "c": 5.836}, "sites": [["Sr", "2e", 0.25, 0, 0.2161], ["In", "2f", 0.25, 0.5, 0.689]], "relaxed_in": "r²SCAN", "starting_structure": "a calculated one from the Alexandria database"}, "values": {"sites": {"Sr": {"Vzz_1e21_V_per_m2": -1.23, "asymmetry": 0.43, "isotope": "87Sr", "quadrupole_coupling_size_MHz": 9.07, "highest_NQR_line_MHz": 1.49}, "In": {"Vzz_1e21_V_per_m2": -2.38, "asymmetry": 0.44, "Vzz_axis": "along c", "isotope": "115In", "quadrupole_coupling_size_MHz": 44.3, "highest_NQR_line_MHz": 7.27}}}, "ground_state": {"method": "r²SCAN", "program": "dft", "energy_above_hull_meV_per_atom": 21, "magnetic_order": "none"}, "notes_on_the_results": {"notes": ["By Löwdin's projections, In's p orbital along the axis of Vzz holds 0.74 electrons, and the two across it 0.70 each on average. These counts move charge from anions to cations, so they compare only between sites with like neighbours, and to about 0.03 electron. In our tests an imbalance of under 0.2 electron followed the gradient poorly.", "At Sr, a coarser mesh of k-points may change the gradient by up to a quarter, or by 0.04 × 10²¹ V/m² where it is small.", "The remaining notes are on the crystal's structure and ground state.", "The crystal lies 21 meV per atom above another structure of this formula, one from the Materials Project in space group Fdd2."]}, "run_times": {"this_property": ["r²SCAN single point with electric field gradients, 2 runs (4 atoms): 6 s (2,970 k-points) and 13 s (7,560 k-points) on 16 vCPUs (AMD EPYC).", "r²SCAN single point (4 atoms, 1,584 k-points): 27 s on 4 vCPUs (Intel Xeon).", "Together these used 6.9 vCPU-minutes."]}}